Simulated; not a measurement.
{"formula": "AgMgNiCl6", "space_group": "C2/c", "property": "Bader charges", "method": {"name": "r²SCAN+U (U = 2.4 eV on Ni), with Bader's analysis of the density", "program": "our DFT code", "known_error": "In our tests on over 100 crystals, our DFT code's and VASP's mean charges of an element differed by 0.01 e in the median, and by about 0.3 e at most, in perchlorates, where our DFT code's match a calculation with all the electrons."}, "notes": ["Sites are numbered by element in the order of the structure's list, and are given only where an element's atoms differ by 0.05 e or more.", "A Bader charge is not an oxidation state: in a salt it's usually smaller, and in an alloy it also counts how the atoms share the space.", "Our own script averages the atoms' charges, and gives any maximum of the density on a bond between two like atoms of a non-metal or metalloid to those atoms.", "Electrons between the atoms, as in an electride, count as an atom's unless the density has a maximum there.", "The remaining notes are on the crystal's structure and ground state.", "r²SCAN+U can choose the wrong magnetic order, or give one to a crystal that really has none."], "caution": "The crystal's structure or ground state is in some doubt; see the notes after the results.", "values": {"mean_charges_e": {"Ag": 0.88, "Mg": 1.74, "Ni": 1.18, "Cl": -0.63}, "charges_of_unlike_sites_e": {"Cl1": -0.61, "Cl2": -0.69, "Cl3": -0.6}, "mean_basin_volumes_Å3": {"Ag": 17.6, "Mg": 5.5, "Ni": 10.0, "Cl": 26.8}}, "structure": {"cell": {"a": 6.14, "b": 10.954, "c": 11.529, "beta": 92.05}, "sites": [["Ag", "4a", 0, 0, 0], ["Mg", "4e", 0, 0.3145, 0.25], ["Ni", "4e", 0, 0.6509, 0.25], ["Cl", "8f", 0.1577, 0.4912, 0.3692], ["Cl", "8f", 0.1774, 0.198, 0.8638], ["Cl", "8f", 0.1883, 0.1539, 0.3739]], "relaxed_in": "r²SCAN+U (U = 2.4 eV on Ni)", "starting_structure": "a calculated one from the Alexandria database"}, "ground_state": {"method": "r²SCAN+U", "program": "our DFT code", "energy_above_hull_meV_per_atom": 59, "magnetic_order": "ferrimagnetic"}, "notes_on_the_results": {"notes": ["The remaining notes are on the crystal's structure and ground state.", "The crystal's relaxation began in space group P-31c with 18 atoms in the primitive cell, and didn't keep that symmetry.", "The crystal comes out as a metal with its U, which suits insulators: a U favours moments, and an order of charges or orbitals that would open a gap can be missed."]}, "run_times": {"this_property": ["Our DFT code, r²SCAN+U single point with Bader charges (36 atoms, 128 k-points, spin-polarised): 5.1 min on 16 vCPUs (Intel Xeon)."]}}